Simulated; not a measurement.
{"formula": "LiEuAsS3", "space_group": "P2_1/c", "property": "Mössbauer parameters", "of": {"nucleus": "151Eu"}, "method": {"name": "r²SCAN", "program": "dft", "known_error": "In our tests its isomer shifts missed 26 measured ones by 1.3 mm/s on average, of a range of 14."}, "notes": ["The parameters are for atoms at rest. Velocities are for the γ ray of 21.54 keV. The coupling is eQVzz, for the ground level's tabulated quadrupole moment Q of +903 mb (Stone, IAEA, INDC(NDS)-0833, 2021).", "The isomer shift is against EuF₃, from the density at the nucleus by a straight line that is fitted to the measured shifts of 26 sites. It spreads the shifts of Eu(II) about half as widely again as they are measured. For Eu(III) it has held only in oxides and a fluoride. Beside Cl and Br, r²SCAN left that ion partly divalent, and its shift 4 mm/s too low. We haven't compared this nucleus's calculated couplings with measured ones.", "Spin–orbit coupling is left out, which can move the gradients at and beside Eu. In our tests it moved some heavy elements' by next to nothing, and Bi's in Bi₂Se₃ by over half.", "The gradients are those of the magnetic state, whose order, uneven filling of the orbitals or slight distortion can give a site a gradient or an asymmetry that the structure's symmetry forbids.", "In a metal, Eu that is really trivalent or of intermediate valence can come out too nearly divalent, with a shift that is several mm/s too low.", "The remaining notes are on the crystal's structure and ground state.", "r²SCAN can make the volume of a compound of divalent Eu 5% too small.", "r²SCAN can choose the wrong magnetic order in a metal."], "caution": "The crystal's structure or ground state is in some doubt; see the notes after the results.", "values": {"sites": {"Eu": {"isomer_shift_mm_per_s": -11.6, "quadrupole_coupling_mm_per_s": 3.56, "Vzz_1e21_V_per_m2": 2.83, "asymmetry": 0.3, "Vzz_axis": "at 82° to its shortest bond (to S)"}}}, "structure": {"cell": {"a": 5.705, "b": 13.14, "c": 7.166, "beta": 104.78}, "sites": [["Li", "4e", 0.2113, 0.2069, 0.4304], ["Eu", "4e", 0.1718, 0.5803, 0.7657], ["As", "4e", 0.3766, 0.5966, 0.3346], ["S", "4e", 0.2149, 0.1275, 0.116], ["S", "4e", 0.2428, 0.7148, 0.106], ["S", "4e", 0.3019, 0.045, 0.6433]], "relaxed_in": "r²SCAN", "starting_structure": "a measured one from the Crystallography Open Database"}, "ground_state": {"method": "r²SCAN", "program": "dft", "energy_above_hull_meV_per_atom": 25, "magnetic_order": "ferromagnetic", "kind_of_order_is_decided_in_this_method": false}, "notes_on_the_results": {"notes": ["No hyperfine field is given, since in our tests at Eu and Gd its contact part was 3 to 8 times the whole measured field.", "The remaining notes are on the crystal's structure and ground state.", "The magnetic order is undecided, since the lowest states are too close to rank with confidence.", "r²SCAN puts europium's filled 4f states too high, which often closes a gap, and then makes its magnetic order unreliable. In that functional the crystal's electrons nearly fill whole bands, so the real one may well be a semiconductor."]}, "run_times": {"this_property": ["r²SCAN single point with electric field gradients, 2 runs (24 atoms, spin-polarised): 87 s (180 k-points) and 3.6 min (384 k-points) on 16 vCPUs (AMD EPYC)."]}}